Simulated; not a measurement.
{"formula": "SrSb2O4", "space_group": "C2/m", "property": "Seebeck coefficient against doping and temperature", "of": {"carriers": "holes"}, "method": {"name": "Boltzmann equation at a constant relaxation time, on r²SCAN's bands with spin–orbit coupling and without rVV10", "program": "The DFT code and BoltzTraP2 26.3.1", "known_error": "In our only tests with gaps over 1 eV in r²SCAN, on three oxides and TiCoSb, whose gaps reach 2.2 eV, it fell short of all 14 measured coefficients, typically by a third. Our checks add no k-points between the lines that a note describes, so a value can occasionally be off by several times what they show, above all where many bands cross near an edge, as in a supercell."}, "notes": ["Each mass is that of one parabolic band with as many holes and the same conductivity or Seebeck coefficient.", "The values without an axis are for grains of all orientations side by side. In so low a symmetry the axes are the conductivity's principal ones, which are found anew at each doping and temperature.", "While one sign of carrier conducts, the coefficient depends on how the relaxation time changes with energy, and not on its length. The second set of values has scattering in proportion to the density of states, which in doped crystals missed measurements by more, nearly always falling short, and sometimes had the wrong sign.", "Doping only moves the Fermi level in the static crystal's bands, which is crude at 10²¹ per cm³. Phonon drag and polarons are left out, and whether the crystal can be so doped or so heated isn't calculated.", "The remaining notes are on the crystal's structure and ground state.", "The gap in r²SCAN+rVV10 is typically 20 to 30% too narrow, by our tests."], "caution": "Some of these results are doubtful; see the notes after them.", "structure": {"cell": {"a": 19.33, "b": 4.161, "c": 6.302, "beta": 97.08}, "sites": [["Sr", "4i", 0.2437, 0, 0.2526], ["Sb", "4i", 0.0947, 0, 0.8582], ["Sb", "4i", 0.413, 0, 0.7183], ["O", "4i", 0.0986, 0, 0.1835], ["O", "4i", 0.1937, 0, 0.8608], ["O", "4i", 0.3163, 0, 0.605], ["O", "4i", 0.4044, 0, 0.0376]], "relaxed_in": "r²SCAN+rVV10", "starting_structure": "a guess, made by putting other elements into another crystal's structure, and relaxing or resizing it with learned potentials"}, "values": {"net_doping_per_cm3": [1e+18, 1e+19, 1e+20, 1e+21], "seebeck_coefficient_microvolt_per_K": {"300 K": [598, 400, 206, 71], "600 K": [692, 494, 300, 142], "900 K": [757, 559, 363, 183]}, "seebeck_coefficient_with_scattering_by_density_of_states_microvolt_per_K": {"300 K": [569, 371, 181, 7], "600 K": [637, 439, 242, 55], "900 K": [684, 486, 288, 100]}, "seebeck_coefficient_by_axis_microvolt_per_K": {"best conducting": {"300 K": [598, 400, 206, 69], "600 K": [692, 494, 300, 144], "900 K": [757, 559, 363, 183]}, "second": {"300 K": [607, 409, 216, 69], "600 K": [696, 498, 303, 136], "900 K": [758, 559, 363, 181]}, "third": {"300 K": [566, 368, 171, 98], "600 K": [676, 478, 287, 148], "900 K": [752, 554, 360, 186]}}, "conductivity_over_relaxation_time_1e18_per_ohm_m_s": {"300 K": [0.016, 0.16, 1.6, 13], "600 K": [0.014, 0.14, 1.4, 12], "900 K": [0.012, 0.12, 1.2, 11]}, "conductivity_over_relaxation_time_by_axis_1e18_per_ohm_m_s": {"best conducting": {"300 K": [0.035, 0.35, 3.4, 28], "600 K": [0.031, 0.31, 3.0, 27], "900 K": [0.026, 0.26, 2.6, 23]}, "second": {"300 K": [0.01, 0.1, 1.0, 9.6], "600 K": [0.0095, 0.095, 0.95, 8.5], "900 K": [0.0082, 0.081, 0.81, 7.3]}, "third": {"300 K": [0.0034, 0.034, 0.3, 2.0], "600 K": [0.0025, 0.024, 0.23, 2.0], "900 K": [0.002, 0.02, 0.19, 1.7]}}, "fermi_level_below_the_valence_band_top_eV": {"300 K": [-0.12, -0.06, 0.01, 0.15], "600 K": [-0.29, -0.17, -0.05, 0.12], "900 K": [-0.5, -0.32, -0.14, 0.07]}, "conductivity_mass_in_electron_masses": {"300 K": [1.8, 1.8, 1.8, 2.1], "600 K": [2.0, 2.0, 2.0, 2.3], "900 K": [2.3, 2.3, 2.4, 2.6]}, "seebeck_mass_in_electron_masses": {"300 K": [2.2, 2.2, 2.2, 2.4], "600 K": [2.3, 2.3, 2.4, 2.8], "900 K": [2.6, 2.6, 2.6, 2.8]}, "highest_power_factor_over_relaxation_time_1e10_W_per_m_K2_s": {"300 K": 7.1, "600 K": 25, "900 K": 36}, "doping_at_that_power_factor_per_cm3": {"300 K": 2e+20, "600 K": 1e+21, "900 K": 1e+21}, "seebeck_coefficient_at_that_power_factor_microvolt_per_K": {"300 K": 163, "600 K": 142, "900 K": 183}, "gap_of_these_bands_eV": 3.31}, "ground_state": {"method": "r²SCAN+rVV10", "program": "dft", "energy_above_hull_meV_per_atom": 6, "magnetic_order": "none"}, "notes_on_the_results": {"notes": ["The bands have a gap of 3.31 eV, against a gap of 3.33 eV without spin–orbit coupling.", "Within 0.3 eV of their top, the valence bands have maxima at the zone-boundary point k = (1, 0, 0) (one valley), at Γ (one valley, 0.16 eV lower), at a point near k = (0.29, 0.35, −0.5) (2 valleys, 0.20 eV lower) and at a point near k = (0.15, 0.31, −0.5) (2 valleys, 0.26 eV lower). Here k is in the reciprocal axes of the conventional cell. Valleys with a barrier of under 15 meV between them count as one. Where two bands cross, the interpolation can make the crossing look like a valley.", "The sums count the calculated bands' states within 1.2 eV of the band edges, with BoltzTraP2's limit on the Fermi function's argument (fd._FD_XMAX) set to 60. For the second set, our script finds the mean squared velocity at each energy in bins of 0.005 meV, on up to eight randomly shifted k-meshes.", "BoltzTraP2 interpolated the bands from 559 k-points that symmetry leaves distinct, and misses further points near the edges by about 1 meV. The crystal's lattice planes lie up to 9.6 Å apart, so each k-point near a band edge was put on a line of 12 across the zone, at right angles to those planes. As a check, the sums were repeated with lines of half as many, and with a Fourier series that is smoother from one line to the next, each time with other random shifts. That changes the given tables of Seebeck coefficients and conductivities by 1% or less, with a coefficient's size taken as at least 86 μV/K and at most 500.", "The highest power factor is sought among the dopings of 10¹⁷ to 10²¹ per cm³ that give the coefficient the carriers' own sign, and leave the Fermi level within 0.5 eV of the gap. At 600 and 900 K it is still rising at one of those limits.", "The remaining notes are on the crystal's structure and ground state.", "Learned potentials relaxed some other structures of this formula and put them higher, and DFT didn't calculate them, so one may still be lower."]}, "run_times": {"this_property": ["r²SCAN single point, 2 runs (14 atoms): 7 s (36 k-points) and 22 s (162 k-points) on 4 vCPUs (AMD EPYC).", "r²SCAN single point with band energies (14 atoms, 36 k-points, bands at 90 k-points): 9 s on 16 vCPUs (AMD EPYC).", "r²SCAN single point with band energies, 2 runs (14 atoms, 36 k-points): 13 s (bands at 32 k-points) and 14 s (bands at 41 k-points) on 4 vCPUs (AMD EPYC).", "r²SCAN+SOC single point with band energies, 2 runs (14 atoms, 36 k-points): 19 s (bands at 50 k-points) and 45 s (bands at 213 k-points) on 16 vCPUs (AMD EPYC).", "r²SCAN+SOC single point with band energies, 2 runs (14 atoms, 36 k-points, bands at 171 k-points): 89 to 94 s each on 16 vCPUs (Intel Xeon).", "BoltzTraP2, band interpolation and Boltzmann transport, 3 runs (14 atoms, 9 bands): from 11 s to 16 s (both of those: 559 irreducible k-points) on 4 vCPUs (AMD EPYC), summing to 39 s.", "BoltzTraP2, band interpolation and search for valleys (14 atoms, 9 bands, 223 irreducible k-points): 2 s on 4 vCPUs (AMD EPYC).", "Together these used 75 vCPU-minutes."]}}